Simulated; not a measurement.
{"formula": "La3Y4", "space_group": "I4/mmm", "property": "Bader charges", "method": {"name": "r²SCAN, with Bader's analysis of the density", "program": "our DFT code", "known_error": "In our tests on over 100 crystals, our DFT code's and VASP's mean charges of an element differed by 0.01 e in the median, and by about 0.3 e at most, in perchlorates, where our DFT code's match a calculation with all the electrons."}, "notes": ["Sites are numbered by element in the order of the structure's list, and are given only where an element's atoms differ by 0.05 e or more.", "A Bader charge is not an oxidation state: in a salt it's usually smaller, and in an alloy it also counts how the atoms share the space.", "Our own script averages the atoms' charges, and gives any maximum of the density on a bond between two like atoms of a non-metal or metalloid to those atoms.", "Electrons between the atoms, as in an electride, count as an atom's unless the density has a maximum there.", "The remaining notes are on the crystal's structure and ground state.", "r²SCAN can give a metal moments that are too large, or that the real one lacks, and can choose the wrong order."], "values": {"mean_charges_e": {"La": -0.02, "Y": 0.1}, "charges_of_unlike_sites_e": {"La1": -0.07, "La2": 0.01, "Y1": 0.05, "Y2": 0.15}, "mean_basin_volumes_Å3": {"La": 37.3, "Y": 33.6}, "electrons_outside_the_atoms_per_formula_unit": 0.35}, "structure": {"cell": {"a": 3.735, "c": 35.825}, "sites": [["La", "2a", 0, 0, 0], ["La", "4e", 0, 0, 0.2864], ["Y", "4e", 0, 0, 0.1391], ["Y", "4e", 0, 0, 0.4301]], "relaxed_in": "r²SCAN", "starting_structure": "a calculated one from the Alexandria database"}, "ground_state": {"method": "r²SCAN", "program": "our DFT code", "energy_above_hull_meV_per_atom": 26, "magnetic_order": "antiferromagnetic"}, "notes_on_the_results": {"notes": ["The density has maxima away from the nuclei, whose 0.35 electrons per formula unit belong to no atom."]}, "run_times": {"this_property": ["Our DFT code, r²SCAN single point with Bader charges (14 atoms, 196 k-points, spin-polarised): 67 s on 16 vCPUs (AMD EPYC)."]}}